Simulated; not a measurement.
{"formula": "Ni3Cu", "space_group": "Pm-3m", "property": "Bader charges", "method": {"name": "r²SCAN, with Bader's analysis of the density", "program": "our DFT code", "known_error": "In our tests on over 100 crystals, our DFT code's and VASP's mean charges of an element differed by 0.01 e in the median, and by about 0.3 e at most, in perchlorates, where our DFT code's match a calculation with all the electrons."}, "notes": ["A Bader charge is not an oxidation state: in a salt it's usually smaller, and in an alloy it also counts how the atoms share the space.", "Our own script averages the atoms' charges, and gives any maximum of the density on a bond between two like atoms of a non-metal or metalloid to those atoms.", "Electrons between the atoms, as in an electride, count as an atom's unless the density has a maximum there.", "The remaining notes are on the crystal's structure and ground state.", "r²SCAN can give a metal moments that are too large, or that the real one lacks, and can choose the wrong order."], "caution": "The crystal's structure or ground state is in some doubt; see the notes after the results.", "structure": {"cell": {"a": 3.497}, "sites": [["Ni", "3c", 0, 0.5, 0.5], ["Cu", "1a", 0, 0, 0]], "relaxed_in": "r²SCAN", "starting_structure": "an ordered model of a disordered alloy, made by putting other elements into a structure from the Materials Project or the Crystallography Open Database and relaxing it with the learned potential PET-OMat"}, "values": {"mean_charges_e": {"Ni": -0.02, "Cu": 0.05}, "mean_basin_volumes_Å3": {"Ni": 10.8, "Cu": 10.5}}, "ground_state": {"method": "r²SCAN", "program": "our DFT code", "energy_above_hull_meV_per_atom": 54, "magnetic_order": "ferromagnetic"}, "notes_on_the_results": {"notes": ["The remaining notes are on the crystal's structure and ground state.", "Another structure of this formula, one from Alexandria in space group R-3m, lies 28 meV per atom below the crystal."]}, "run_times": {"this_property": ["Our DFT code, r²SCAN single point with Bader charges (4 atoms, 5,324 k-points, spin-polarised): 27 s on 4 vCPUs (AMD EPYC)."]}}